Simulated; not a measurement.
{"formula": "SiC", "crystal": "4H-SiC", "space_group": "P6_3mc", "property": "how much a point defect lowers the lattice thermal conductivity", "of": {"defect": "Fe between the atoms", "charge": -2, "unpaired_electrons": 0, "masses_amu": {"Fe": 55.8}, "1e20_per_cm3_as_percent_of_the_atoms": 0.1}, "series": ["Defects between the atoms in 4H-SiC, at a charge of −2, as scatterers of heat", "Fe between the atoms in 4H-SiC, at each charge, as a scatterer of heat", "Fe between the atoms in different crystals, at a charge of −2, as a scatterer of heat"], "method": {"programs": "VASP 6.6.1 for the forces, phono3py 4.13 for three-phonon scattering and the Boltzmann equation, FourPhonon 1.3 for four-phonon scattering, and our own scripts for the sum over the three lowest branches, isotope scattering (by Tamura's formula), relaxations, force constants and T-matrix", "steps": ["The defect's spin and starting structure were taken from a separate search of ours in VASP, among several structures. By that search's energies in r²SCAN, set against HSE06's band edges, this is its stable charge for Fermi levels from 2.75 to 3.14 eV above the valence-band top, in a gap of 3.14 eV.", "It was relaxed in r²SCAN in supercells of 72 and 256 sites, and from r²SCAN's structure in HSE06 and in PBEsol in 72, each at that method's own lattice constants, in a uniform background charge. Since one k-point can distort a defect in the small supercell, r²SCAN relaxed it there with 3 symmetric ones, and the force that one alone then leaves was taken out of the other two methods' relaxations. Its distances and stretching constants are given for the large supercell in r²SCAN, and for the small one in the other two.", "In each of those, force constants were calculated for the guest and its first neighbours, and for any far-moved or spin-bearing atoms and their neighbours, by moves of ±0.02 Å, with symmetry used for equivalent atoms. HSE06 and PBEsol take the change from the small supercell to the large one from r²SCAN. Further out, to about 8 Å, the change in the force constants comes from the defect's strain and the pure crystal's third-order constants.", "Each phonon's rate of scattering is the T-matrix's, which holds to all orders for one defect in an endless crystal (after Mingo and others, 2010). It's averaged over the defect's orientations, multiplied by the concentration, and added to the phonon's other rates. A rate that is given for a frequency is a weighted mean over the phonons within about 12% of it, each scaled to it as the fourth power (or within about 20% and as the square, for the pure crystal's). So near a sharp resonance it can be far from the rate at that very frequency. Mass and bonds interfere, so their separate parts don't add up to the whole. A resonance here is a frequency at which one scattering channel's phase shift rises through an odd multiple of π/2, where that channel scatters as strongly as it can. It may be sharp or very broad, and is counted only if the shift goes on by at least 0.1π before it falls back. The shifts are found with the crystal's spectrum smoothed over about 0.2% of its highest frequency, so a resonance that needs a sharper feature of that spectrum, such as a flat band's edge, isn't counted. In 200 tests on coarser grids of frequencies and wavevectors, 96% gave the same result within 3%. In the others the lowest resonance moved by up to 60%, or was found on only one grid.", "The pure crystal was relaxed in each method, at 0 K and with no thermal expansion. HSE06's was relaxed in r²SCAN with the hybrid's change in the forces and stress added, as found in a supercell of 72 atoms.", "Its harmonic force constants come from moving each atom by ±0.02 Å, in r²SCAN in a supercell of 256 atoms. HSE06's and PBEsol's are those, plus the method's own difference from r²SCAN in 72 atoms. Each supercell has one k-point, away from Γ, and a cutoff of 420 eV. The dipoles' long-range part has VASP's Born charges in PBEsol, and the electronic permittivity in r²SCAN from our DFT code. It's multiplied by 1.02 in HSE06 and 0.92 in PBEsol, as fitted to their distant force constants.", "Its third- and fourth-order constants were fitted to the forces in small, randomly shaken supercells, in r²SCAN and in PBEsol. HSE06 has no fit of its own. It takes r²SCAN's, with the third order multiplied by 1.03, the ratio of the two methods' cubic forces in one shaken supercell.", "The conductivity is the lattice's alone, with three-phonon, four-phonon and natural isotope scattering, and is a mean over directions unless one is named. Relaxation times were summed over a mesh of 3,703 wavevectors, except in the three lowest branches, which our own script summed over 6,000 distinct ones that crowd towards Γ. There the three- and four-phonon rates are interpolated, with the three-phonon ones near Γ calculated on meshes two and four times as fine. For longer waves than were calculated, both are taken to fall as the square of the frequency. What the full solution of the Boltzmann equation adds to the relaxation times' result was taken from a mesh of 1,125 wavevectors, and the tunnelling between branches was added."], "known_error": "This method missed our pass mark against measurements at 300 K. For 11 impurities that give few free carriers, r²SCAN's added thermal resistivity is typically off by a factor of 1.6, either way, where the mark was 1.5. The worst three are off by 2.5 to 3, and the conductivity itself typically by 22%. Of 21 pairs of their samples that differ clearly, 15 are in the right order. A twelfth impurity gave no result. No interstitial is in that check. It's much worse for dopants that give free carriers. For five in Si, 3C-SiC and GaN, the measured added resistivity is typically four times r²SCAN's, and can be far more, probably because the carriers' own scattering is left out. So these values aren't those of a crystal with that many free carriers. The change in the force constants is cut off beyond the nearest atoms, in every method alike. Against r²SCAN's own forces for a frozen sound wave, on ten dopants, that put the bonds' part of the scattering off by about 10% in the middle of the acoustic band, and by a typical factor of 1.5 (2.7 at worst) at the lowest frequencies tested, either way. Against published calculations of 12 defects, r²SCAN's added resistivity is within 40% for nine. For three shallow dopants it's about two to four times smaller than theirs, which we haven't explained."}, "results": {"r²SCAN": {"mean_conductivity_at_300_K_without_free_carriers_W_per_m_K": {"pure": 412, "1e17 per cm³": 411, "1e18 per cm³": 401, "1e19 per cm³": 335, "1e20 per cm³": 182, "1e21 per cm³": 66.4}, "defects_per_cm3_that_lower_it_by": {"a tenth": 4.4e+18, "half": 7e+19}, "with_1e20_defects_per_cm3": {"fall_at_300_K_percent": 56, "added_thermal_resistivity_at_300_K_m_K_per_kW": 3.1, "conductivity_at_300_K_with_part_of_the_scattering_W_per_m_K": {"the change of the bonds alone, as if the guest had no mass": 291}, "other_conductivities_W_per_m_K": {"across c, at 300 K": {"pure": 438, "with_defects": 186}, "along c, at 300 K": {"pure": 360, "with_defects": 173}, "at 200 K": {"pure": 898, "with_defects": 302}, "at 400 K": {"pure": 260, "with_defects": 134}, "at 600 K": {"pure": 150, "with_defects": 91.5}, "with boundaries that limit free paths to 20 nm, at 300 K": {"pure": 32.1, "with_defects": 24.2}, "with boundaries that limit free paths to 100 nm, at 300 K": {"pure": 93.8, "with_defects": 50.0}, "with boundaries that limit free paths to 1000 nm, at 300 K": {"pure": 233, "with_defects": 90.8}}, "below_which_half_of_the_heat_is_carried_by_relaxation_times_at_300_K": {"frequency_THz": {"pure": 5.1}, "free_path_nm": {"pure": 700}}, "mean_scattering_rates_of_phonons_at_300_K_per_ns": {"2 THz": {"by_the_defects": 0.44, "by_their_bonds_alone": 0.1, "in_the_pure_crystal": 1.9}, "3 THz": {"by_the_defects": 2.7, "by_their_bonds_alone": 0.51, "in_the_pure_crystal": 6.6}, "4 THz": {"by_the_defects": 11, "by_their_bonds_alone": 1.6, "in_the_pure_crystal": 6.6}, "6 THz": {"by_the_defects": 140, "by_their_bonds_alone": 7.6, "in_the_pure_crystal": 22}, "8 THz": {"by_the_defects": 160, "by_their_bonds_alone": 52, "in_the_pure_crystal": 30}, "12 THz": {"by_the_defects": 87, "by_their_bonds_alone": 77, "in_the_pure_crystal": 100}}}, "lowest_resonance": {"frequency_THz": 7.0}, "the_guest's_neighbours": [{"to": "4 C", "distance_Å": 2.02, "stretching_constant_eV_per_Å2": 11.1}, {"to": "6 Si", "distance_Å": 2.21, "stretching_constant_eV_per_Å2": 5.8}], "principal_stiffnesses_against_moving_that_atom_alone_eV_per_Å2": {"Fe": [22.6, 22.6, 23.3]}}, "HSE06": {"mean_conductivity_at_300_K_without_free_carriers_W_per_m_K": {"pure": 454, "1e17 per cm³": 452, "1e18 per cm³": 441, "1e19 per cm³": 365, "1e20 per cm³": 194, "1e21 per cm³": 70.2}, "defects_per_cm3_that_lower_it_by": {"a tenth": 4.2e+18, "half": 6.5e+19}, "with_1e20_defects_per_cm3": {"fall_at_300_K_percent": 57, "added_thermal_resistivity_at_300_K_m_K_per_kW": 2.9, "conductivity_at_300_K_with_part_of_the_scattering_W_per_m_K": {"the change of the bonds alone, as if the guest had no mass": 321}, "other_conductivities_W_per_m_K": {"across c, at 300 K": {"pure": 482, "with_defects": 199}, "along c, at 300 K": {"pure": 396, "with_defects": 185}, "at 200 K": {"pure": 973, "with_defects": 317}, "at 400 K": {"pure": 287, "with_defects": 144}, "at 600 K": {"pure": 165, "with_defects": 99.1}, "with boundaries that limit free paths to 20 nm, at 300 K": {"pure": 33.0, "with_defects": 25.0}, "with boundaries that limit free paths to 100 nm, at 300 K": {"pure": 98.2, "with_defects": 52.5}, "with boundaries that limit free paths to 1000 nm, at 300 K": {"pure": 251, "with_defects": 96.2}}, "below_which_half_of_the_heat_is_carried_by_relaxation_times_at_300_K": {"frequency_THz": {"pure": 5.1}, "free_path_nm": {"pure": 820}}, "mean_scattering_rates_of_phonons_at_300_K_per_ns": {"2 THz": {"by_the_defects": 0.43, "by_their_bonds_alone": 0.094, "in_the_pure_crystal": 1.8}, "3 THz": {"by_the_defects": 2.6, "by_their_bonds_alone": 0.47, "in_the_pure_crystal": 6.0}, "4 THz": {"by_the_defects": 11, "by_their_bonds_alone": 1.4, "in_the_pure_crystal": 5.9}, "6 THz": {"by_the_defects": 120, "by_their_bonds_alone": 6.8, "in_the_pure_crystal": 20}, "8 THz": {"by_the_defects": 150, "by_their_bonds_alone": 50, "in_the_pure_crystal": 30}, "12 THz": {"by_the_defects": 88, "by_their_bonds_alone": 72, "in_the_pure_crystal": 91}}}, "lowest_resonance": {"frequency_THz": 7.2}, "the_guest's_neighbours": [{"to": "4 C", "distance_Å": 2.01, "stretching_constant_eV_per_Å2": 11.8}, {"to": "6 Si", "distance_Å": 2.19, "stretching_constant_eV_per_Å2": 5.6}], "principal_stiffnesses_against_moving_that_atom_alone_eV_per_Å2": {"Fe": [22.8, 22.8, 23.5]}}, "PBEsol": {"mean_conductivity_at_300_K_without_free_carriers_W_per_m_K": {"pure": 415, "1e17 per cm³": 413, "1e18 per cm³": 403, "1e19 per cm³": 334, "1e20 per cm³": 176, "1e21 per cm³": 63.7}, "defects_per_cm3_that_lower_it_by": {"a tenth": 4.2e+18, "half": 6.4e+19}, "with_1e20_defects_per_cm3": {"fall_at_300_K_percent": 57, "added_thermal_resistivity_at_300_K_m_K_per_kW": 3.3, "conductivity_at_300_K_with_part_of_the_scattering_W_per_m_K": {"the change of the bonds alone, as if the guest had no mass": 285}, "other_conductivities_W_per_m_K": {"across c, at 300 K": {"pure": 440, "with_defects": 180}, "along c, at 300 K": {"pure": 363, "with_defects": 168}, "at 200 K": {"pure": 888, "with_defects": 286}, "at 400 K": {"pure": 262, "with_defects": 131}, "at 600 K": {"pure": 151, "with_defects": 90.3}, "with boundaries that limit free paths to 20 nm, at 300 K": {"pure": 31.6, "with_defects": 23.8}, "with boundaries that limit free paths to 100 nm, at 300 K": {"pure": 92.0, "with_defects": 49.2}, "with boundaries that limit free paths to 1000 nm, at 300 K": {"pure": 230, "with_defects": 89.4}}, "below_which_half_of_the_heat_is_carried_by_relaxation_times_at_300_K": {"frequency_THz": {"pure": 4.9}, "free_path_nm": {"pure": 850}}, "mean_scattering_rates_of_phonons_at_300_K_per_ns": {"2 THz": {"by_the_defects": 0.53, "by_their_bonds_alone": 0.14, "in_the_pure_crystal": 2.2}, "3 THz": {"by_the_defects": 3.3, "by_their_bonds_alone": 0.69, "in_the_pure_crystal": 6.0}, "4 THz": {"by_the_defects": 14, "by_their_bonds_alone": 2.1, "in_the_pure_crystal": 5.8}, "6 THz": {"by_the_defects": 150, "by_their_bonds_alone": 11, "in_the_pure_crystal": 23}, "8 THz": {"by_the_defects": 150, "by_their_bonds_alone": 75, "in_the_pure_crystal": 35}, "12 THz": {"by_the_defects": 72, "by_their_bonds_alone": 66, "in_the_pure_crystal": 100}}}, "lowest_resonance": {"frequency_THz": 6.9}, "the_guest's_neighbours": [{"to": "3 C", "distance_Å": 2.0, "stretching_constant_eV_per_Å2": 10.8}, {"to": "1 C", "distance_Å": 2.02, "stretching_constant_eV_per_Å2": 10.6}, {"to": "6 Si", "distance_Å": 2.21, "stretching_constant_eV_per_Å2": 5.9}], "principal_stiffnesses_against_moving_that_atom_alone_eV_per_Å2": {"Fe": [21.7, 21.7, 22.5]}}}, "agreement": "At 300 K, 1e20 of these defects per cm³ lower the mean conductivity by 56% in r²SCAN, 57% in HSE06 and 57% in PBEsol. So the methods agree closely on the added resistivity, whose largest value is 1.11 times the smallest. The lowest resonance is at 7.0 THz in r²SCAN, 7.2 THz in HSE06 and 6.9 THz in PBEsol.", "structure": {"host": {"cell_in_Å": {"r²SCAN": {"a": 3.076, "c": 10.071}, "HSE06": {"a": 3.069, "c": 10.048}, "PBEsol": {"a": 3.079, "c": 10.08}}, "sites_in_r²SCAN": [["Si", "2a", 0.0, 0.0, 0.0], ["Si", "2b", 0.3333, 0.6667, 0.25], ["C", "2a", 0.0, 0.0, 0.1874], ["C", "2b", 0.3333, 0.6667, 0.4381]], "starting_structure": "a calculated one from the Alexandria database"}, "the_guest's_place_in_r²SCAN_as_fractions_of_the_cell": [0.667, 0.333, 0.126], "nearby_atoms_in_r²SCAN_in_Å_from_the_guest_with_x_along_a_and_y_in_the_plane_of_a_and_b": [["Fe", 0.0, 0.0, 0.0], ["C", -1.64, -0.95, 0.67], ["C", 1.64, -0.95, 0.67], ["C", 0.0, 1.9, 0.67], ["C", 0.0, 0.0, -2.03], ["Si", -1.56, -0.9, -1.28], ["Si", -1.56, 0.9, 1.27], ["Si", 0.0, -1.8, 1.27], ["Si", 1.56, -0.9, -1.28], ["Si", 1.56, 0.9, 1.27], ["Si", 0.0, 1.8, -1.28]]}, "notes": {"on all the methods": ["These values are for this defect alone, spread at random, with no clusters or precipitates. The higher concentrations may be far more than the crystal can dissolve.", "A charged defect comes with free carriers or with other defects that balance its charge, and their own scattering is left out, as is any heat that carriers conduct. For a shallow dopant, the free carriers can scatter more than the dopant does.", "The charge's pull on the ions is included only within the supercell. In 16 tests in r²SCAN, carrying it on to 11 Å by Coulomb's law typically raised the added resistivity by about 10% (from −4 to +21%), so it's probably a little low here, unless other charges screen that pull. The rates at the lowest frequencies typically rose by half, and at most nearly threefold, while some others fell. In 56 more tests it moved the lowest resonance by over 10% in about a tenth, and at most by a factor of two.", "Spin–orbit coupling is left out.", "In r²SCAN, the added resistivity at 1e20 per cm³ changes by 2.9% without the finest mesh of wavevectors, by relaxation times.", "In the small supercell, one k-point leaves a force of up to 0.13 eV/Å in r²SCAN on the structure that was relaxed with several. So the defect feels its periodic images strongly there, and the other methods' differences from r²SCAN are less sure.", "The pure crystal's own force constants and scattering rates were calculated once beforehand, in 392 core-hours, which the runs below leave out.", "VASP prints its BRMIX warning once in a charged cell's first, rough run, since that starts from neutral atoms' density. That one is harmless."], "on r²SCAN": ["Left free, it lost some of the symmetry of r²SCAN's structure in the small supercell, but gained under 1 meV by that. The single k-point lacks that symmetry too and is the likely cause, so it was relaxed again with the symmetry held, and that is the structure used."]}, "run_times": ["r²SCAN relaxation in VASP, 3 runs (73 to 257 atoms): 355 to 1,775 s each on 32 vCPUs (AMD EPYC).", "r²SCAN relaxation in VASP (73 atoms): 114 s on 16 vCPUs (AMD EPYC).", "r²SCAN force constants in VASP (73 atoms): 1,518 s on 16 vCPUs (AMD EPYC).", "the change in the force constants, and the supercell's stability, 4 runs: 1 to 2 s each on 4 vCPUs (AMD EPYC, Intel Xeon).", "r²SCAN force constants in VASP, 5 runs (257 atoms): 2,288 to 4,202 s each on 32 vCPUs (AMD EPYC).", "the T-matrix, and the Boltzmann equation in phono3py, 3 runs: 237 to 310 s each on 16 vCPUs (AMD EPYC, Intel Xeon).", "the scattering's phase shifts, for any resonances, 3 runs: 71 to 98 s each on 16 vCPUs (AMD EPYC).", "HSE06 relaxation in VASP (73 atoms): 1,133 s on 16 vCPUs (AMD EPYC).", "HSE06 force constants in VASP (73 atoms): 8,417 s on 16 vCPUs (AMD EPYC).", "PBEsol relaxation in VASP (73 atoms): 103 s on 16 vCPUs (AMD EPYC).", "PBEsol force constants in VASP (73 atoms): 537 s on 16 vCPUs (AMD EPYC)."]}